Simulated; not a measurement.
{"formula": "TaMn2", "space_group": "P6_3/mmc", "property": "relaxed structure and ground state", "method": {"name": "r²SCAN+D4", "program": "dft", "in_general": "The crystal is relaxed with density functional theory in a plane-wave PAW code, using r²SCAN+D4, with spin. That is r²SCAN, a meta-GGA functional, with the D4 correction for dispersion forces. DFT starts from a learned potential's guess (PET-MAD or PET-OMat) where that lies near the starting structure, and from the starting structure too where the guess goes far. A few collinear magnetic orders are tried wherever a moment survives, and the relaxation keeps the starting symmetry unless such an order lowers it. All this is at 0 K, for perfectly ordered crystals, without zero-point energy, spin–orbit coupling or a Hubbard U. D4 adds an attraction between pairs of atoms, whose strength goes by their elements, their numbers of neighbours and their estimated charges, and a term for triples. For many elements the pairs' strength can change abruptly with the number of neighbours, which put steps of up to 40 meV per atom in the energies of their measured crystals as we scaled the cells. Such steps turned up with Be, Na, Mg, K, Ca, Cr, Mn, Fe, Co, Ni, Rb, Sr, Tc, Ru, Pd, In, Sn, Cs, Ba, Eu, Re, Os, Tl and Pb, though seldom with some of them. Smaller ones, of up to about 7 meV per atom, also turned up with some of the other elements, most often Mo and W.", "caveats": ["In our tests, without D4, r²SCAN made most magnetic metals' net moments too large, a few by over half. A weak moment can be several times too large, and even a large one may not be real."]}, "notes": ["In our tests, without D4, r²SCAN made most magnetic metals' net moments too large, a few by over half. A weak moment can be several times too large, and even a large one may not be real.", "The dispersion term of r²SCAN+D4 can change abruptly with an atom's number of neighbours. As we scaled measured crystals' cells, this put steps of up to 36 meV per atom in the energies of some with Mn. We didn't check this crystal or its elements' references for such a step. One could make its cell and energy wrong."], "caution": "Some of these results are doubtful; see the notes after them.", "values": {"volume_Å3_per_atom": 14.12, "density_g_per_cm3": 11.4, "formation_energy_eV_per_atom": -0.104, "band_gap_eV": 0.0, "magnetic_order": "antiferromagnetic", "net_spin_moment_μB_per_formula_unit": 0.0, "largest_atomic_spin_moment_μB": 2.71}, "structure": {"cell": {"a": 4.955, "c": 7.969}, "sites": [["Ta", "4f", "1/3", "2/3", 0.0681], ["Mn", "2a", 0, 0, 0], ["Mn", "6h", 0.8285, 0.657, 0.25]], "relaxed_in": "r²SCAN+D4", "starting_structure": "a calculated one from the Materials Project", "before_relaxation": {"space_group": "P6_3/mmc", "cell": {"a": 4.952, "c": 7.869}, "sites": [["Ta", "4f", "1/3", "2/3", 0.0603], ["Mn", "2a", 0, 0, 0], ["Mn", "6h", 0.8301, 0.6602, 0.25]]}}, "notes_on_the_results": {"notes": ["Relaxed TaMn₂: space group P6_3/mmc, 12 atoms in the primitive cell, 14.12 Å³ per atom, 11.40 g/cm³", "Neighbours: Ta has 12 Mn (6 at 2.87, 3 at 2.89 and 3 at 2.91 Å) and 4 Ta (1 at 2.90 and 3 at 3.06 Å). Mn1 has 6 Mn at 2.48 Å and 6 Ta at 2.91 Å [icosahedron]. Mn2 has 6 Mn (2 at 2.41, 2 at 2.48 and 2 at 2.55 Å) and 6 Ta (4 at 2.87 and 2 at 2.89 Å) [icosahedron].", "Formation energy: −0.104 eV per atom, from bcc Ta (space group Im-3m) and antiferromagnetic δ-Mn (space group Im-3m, not its usual form).", "Magnetism: antiferromagnetic, with no net moment. Spins are opposed in 2/3 of the Mn2–Mn2 pairs at 2.41 Å and in all of the Mn1–Mn2 pairs at 2.48 Å. The moments within atomic spheres, whose radii are about 0.4 of each atom's shortest bond and so grow with it, are Mn1 ±2.59, Mn2 ±2.70 μB.", "This is the lowest state found from 41 collinear starts. On one structure close to the final one, rougher runs with fewer k-points give the states these energies in meV per Mn, by the share of pairs that are opposed: this order (2/3 of Mn2–Mn2 at 2.41 Å and all of Mn1–Mn2 at 2.48 Å), −114; 2/3 of Mn2–Mn2 at 2.41 Å and none of Mn1–Mn2 at 2.48 Å (1.1 to 2.4 μB on Mn), −62; none of Mn2–Mn2 at 2.41 Å and all of Mn1–Mn2 at 2.48 Å, −55; parallel (0.6 to 2.2 μB on Mn), 0. With each relaxed and with the full k-points, this state lies 82 meV per Mn below parallel spins. The list leaves out further states, from −42 up.", "By our own fit to the orders' energies, the couplings compete. So a non-collinear order, which this search leaves out, may be lower.", "This order strains the crystal by up to 1.1% and shifts atoms by up to 0.06 Å, which is averaged out in the structure above.", "Band gap (r²SCAN+D4): none, so it is a metal. The density of states at the Fermi level, averaged over about 0.1 eV, is 0.79 per eV per atom."], "on_the_method": {"caveats": ["By our own fit to the orders' energies, the couplings compete. So a non-collinear order, which this search leaves out, may be lower."]}}, "run_times": {"this_calculation": ["r²SCAN+D4 single point, 6 runs (12 atoms, spin-polarised): from 13 s (75 k-points) to 31 s (240 k-points, light settings) on 4 vCPUs (AMD EPYC), summing to 2.3 min.", "r²SCAN+D4 single point (12 atoms, 245 k-points, spin-polarised, light settings): 2.0 min on 16 vCPUs (Intel Xeon).", "r²SCAN+D4 relaxation, 9 runs (spin-polarised): from 20 s (12 atoms, 320 k-points, 7 steps) to 1.9 min (24 atoms, 128 k-points, 6 steps) on 16 vCPUs, summing to 8.0 min.", "r²SCAN+D4 single point, 21 runs (12 atoms): from 5 s (245 k-points, light settings) to 67 s (245 k-points, spin-polarised, light settings) on 4 vCPUs, summing to 8.0 min.", "r²SCAN+D4 single point, 23 runs (spin-polarised): from 9 s (24 atoms, 120 k-points, light settings) to 71 s (12 atoms, 245 k-points, light settings) on 16 vCPUs, summing to 13 min.", "r²SCAN+D4 single point with band energies (24 atoms, 280 k-points, bands at 137 k-points, spin-polarised): 1.9 min on 16 vCPUs (Intel Xeon).", "Together these used 7.4 vCPU-hours."]}}